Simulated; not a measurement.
{"fragment": "cyclo[C(CHC)CHCHCHCH]", "formula": "C7H5", "covered_by": "I*, 3 in the cell, or 3.0 a nm²", "face": "Rh(111)", "about": "Part of a network of reactions for the thermal atomic layer deposition of Rh on itself. The slab was cut from the crystal at rev-vdW-DF2's lattice (a = 3.811 Å), and is 6.6 Å thick, with its lowest 50% of atoms held. In rev-vdW-DF2's tests of this slab with Cl, CO and an adatom, a finer k-mesh than the energies' moved an energy of adsorption by up to 0.01 eV (0.6%), a wider cell (where the site was the same) by 0.04 eV (2.1%), and more held layers by 0.06 eV (3.0%), where the percentages are of those energies' mean size. The clean slab has no moment in rev-vdW-DF2, but r²SCAN+rVV10 has a magnetic state that is 3 meV an atom lower, which isn't used.", "method": "Plane-wave PAW DFT in our DFT code. rev-vdW-DF2 made the structures and vibrations, from starts that learned potentials proposed, and r²SCAN+rVV10, optB88-vdW and RPBE are single points on those structures. optB88-vdW is close kin to rev-vdW-DF2, so their agreement shows little. RPBE has no dispersion, so it binds large fragments too weakly, to the slab and to each other. A star marks what is adsorbed. Energies are electronic, with no zero-point energy unless they say so. PET-MAD ran with D3 dispersion. The slab is Rh64, with its lowest 32 atoms held, in a cell of 1.01 nm² by 22.5 Å, with a dipole correction. Its k-mesh is 2×2 shifted for structures and 3×3 shifted for energies, which are extrapolated from a Gaussian smearing of 0.2 eV. Each energy had a search for lower electronic states. rev-vdW-DF2's also tested for a magnet, and the other methods have spin only where it found one. In a bond or a structure the slab's atoms are marked (s) and the layer's (l), and z is from the slab's highest atom under the layer alone. Atoms count as bonded within 1.22 times the sum of their covalent radii plus 0.1 Å, and hollows of different stacking aren't told apart. Wavenumbers are with the slab held still, so by the reduced mass the stretch of a bond to one of its atoms is too low, by up to about half where that atom is much the lighter. The layer is held still too, so the stretch of a heavy atom's bond to one of its light atoms can be several times too low. The layer's copies are spectators, and whatever the equation names is added to them. Every structure has that same count, which stay whole on the slab but are arranged anew, and its energy is taken against the layer alone, as its own search arranged it, which needn't be the lowest way. What is added can squeeze the spectators into the rest of a small cell, which can cost more than on a wide face at this coverage. Only a metal atom that is added, bare or in a complex, may bond to spectators, and not if one of its ligands is their like. Any other bond to one counts as another species, and so as another step. Whether such a layer would form, or last at a process's temperature, isn't tested here.", "the_layer_alone_in_rev-vdW-DF2": {"copies_by_their_bonds": {"I to 3 Rh": 3}}, "known_errors": ["Against 9 binding energies of H, O and small molecules on Ru, Rh and Ir, derived from measurements, the mean absolute error was 0.33 eV (29% of the mean size) in rev-vdW-DF2, 0.49 (43%) in r²SCAN+rVV10, 0.33 (29%) in optB88-vdW and 0.29 (25%) in RPBE. In rev-vdW-DF2, all of them were too strong. RPBE's error is mostly that of NH₃ and two alkanes, which it binds too weakly or not at all. In rev-vdW-DF2, 7 differences between them of over 0.2 eV (0.61 on average) were 25% off, and 100% had the right sign. So rev-vdW-DF2 missed our pass mark (0.2 eV and 25%, with differences under 50% off and 85% right in sign). Trends between faces are barely tested. No measured case had a halogen, a precursor or a large ligand, or was on Mo or a compound.", "That check is of clean faces. Among spectators only two values were checked, water's binding among O on Ru and CO's barrier to burning among O on Rh (with 0.44 of a layer, against the measured 0.5), and the mean absolute error was 0.18 eV (20% of the mean size) in rev-vdW-DF2, 0.33 (37%) in r²SCAN+rVV10, 0.18 (21%) in optB88-vdW and 0.27 (30%) in RPBE. These are too few for a pass.", "A lower arrangement may exist. A fragment that is no step's reactant has seldom had such a start.", "Of 161 random states and tops on covered faces, a search twice as long from another seed found one lower by over 0.1 eV for 29 (18%), by 1.12 eV at most, and only a higher one for 25. It found one for 1 of the 2 that had none.", "In 14 random cases with no spin in the narrower cells, VASP's r²SCAN+rVV10 gave the saddles' heights over their two ends within 0.008 eV of this program's on average (1.0% of their mean size), and 0.04 eV at worst."], "search": "The learned potential PET-MAD relaxed 72 starts, and then 32 changes to the lowest. Some were set aside, as it broke up (2 starts). Another learned potential relaxed the lowest again. DFT relaxed 4 of the proposed structures.", "reaction": "7 CH4(g) → cyclo[C(CHC)CHCHCHCH]* + 11.5 H2(g)", "its_energy_eV": {"covered": {"rev-vdW-DF2": 6.49, "r²SCAN+rVV10": 7.2, "optB88-vdW": 6.64, "RPBE": 9.39, "range": "2.90 eV, 39% of their mean size (0.71 eV without RPBE)", "signs": "agree"}, "clean": {"rev-vdW-DF2": 6.05, "r²SCAN+rVV10": 6.73, "optB88-vdW": 6.22, "RPBE": 8.7}}, "rise_from_the_clean_face_eV": {"rev-vdW-DF2": 0.44, "r²SCAN+rVV10": 0.47, "optB88-vdW": 0.42, "RPBE": 0.69, "range": "0.27 eV, 53% of their mean size (0.05 eV without RPBE)", "signs": "agree"}, "in_rev-vdW-DF2": {"bonded": "C to 3 Rh; C to 1 Rh (×6)", "bonded_on_the_clean_face": "C to 3 Rh; C to 1 Rh (×6)", "bonds_to_the_slab_Å": {"C1–Rh(s)": [1.93, 2.02, 2.02], "C2–Rh(s)": [2.16], "C4–Rh(s)": [2.33], "C5–Rh(s)": [2.13], "C7–Rh(s)": [2.26], "C9–Rh(s)": [2.21], "C11–Rh(s)": [2.13]}, "own_bonds_Å": {"C1–C2": 1.43, "C2–C4": 1.48, "C4–C5": 1.44, "C5–C7": 1.48, "C7–C9": 1.43, "C4–C11": 1.48, "C9–C11": 1.48}, "bader_charge_e": -0.48, "bader_charges_e": {"C1": -0.32, "C2": -0.07, "C4": -0.05, "C5": -0.08, "C7": -0.09, "C9": -0.08, "C11": -0.09}, "work_function_eV": {"the_layer_alone": 4.59, "with_it": 4.24}, "wavenumbers_cm-1": "131 162 199 309 342 372 427 474 530 542 576 603 681 753 758 775 794 813 871 879 950 963 1032 1093 1141 1179 1242 1284 1312 1328 1371 3010 3038 3085 3093 3113", "to_the_nearest_spectators_Å": ["H3–I(l) 2.92", "H10–I(l) 3.03", "H6–I(l) 3.06"], "structure_Å": "C1 0.00 0.00 1.26; C2 1.11 -0.43 2.05; H3 1.02 -1.29 2.73; C4 2.41 0.27 2.05; C5 2.72 1.68 2.11; H6 2.03 2.44 2.48; C7 4.18 1.83 2.21; H8 4.65 2.71 2.63; C9 4.77 0.52 2.22; H10 5.73 0.29 2.67; C11 3.69 -0.48 2.08; H12 3.75 -1.45 2.59; Rh(s) -1.49 -0.90 0.23; Rh(s) 1.19 -0.99 -0.04; Rh(s) -0.22 1.45 0.00; Rh(s) 2.48 1.41 0.01; Rh(s) 5.15 1.38 0.22; Rh(s) 3.85 -0.97 0.01; I(l) 1.07 -4.15 2.18; I(l) 7.83 -1.86 2.24; I(l) -0.25 4.46 2.20"}, "run_times": ["a search for a fragment's layers with the learned potential PET-MAD (74 atoms): 710 s on 16 vCPUs (AMD EPYC).", "anneals by molecular dynamics, and relaxations with a learned potential, and not DFT (67 atoms): 91 s on one shared H100.", "relaxations with a learned potential, and not DFT, 2 runs (67 to 79 atoms): 1 to 2 s each on one shared H100.", "rev-vdW-DF2 relaxation of a slab in our DFT code, 9 runs (67 to 79 atoms): 32 to 707 s each on 16 vCPUs (AMD EPYC, Intel Xeon).", "rev-vdW-DF2 single point on a slab in our DFT code, with a search for lower electronic states, 3 runs (67 to 79 atoms): 73 to 266 s each on 16 vCPUs (AMD EPYC, Intel Xeon).", "a search for a fragment's poses with the learned potential PET-MAD (76 atoms): 863 s on 16 vCPUs (Intel Xeon).", "a search for a fragment's poses among spectators with the learned potential PET-MAD (79 atoms): 355 s on 16 vCPUs (AMD EPYC).", "r²SCAN+rVV10 single point on a slab in our DFT code, with a search for lower electronic states, 2 runs (67 to 79 atoms): 119 to 445 s each on 16 vCPUs (AMD EPYC, Intel Xeon).", "optB88-vdW single point on a slab in our DFT code, with a search for lower electronic states, 2 runs (67 to 79 atoms): 34 to 112 s each on 16 vCPUs (AMD EPYC, Intel Xeon).", "RPBE single point on a slab in our DFT code, with a search for lower electronic states, 2 runs (67 to 79 atoms): 30 to 48 s each on 16 vCPUs (AMD EPYC, Intel Xeon).", "rev-vdW-DF2 force constants of an adsorbate by finite differences in our DFT code, 2 runs (79 atoms): 656 to 1,138 s each on 16 vCPUs (AMD EPYC, Intel Xeon)."]}